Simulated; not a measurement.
{"material": "amorphous Zr₀.₇Si₀.₃O₂ on GaN", "family": "amorphous insulators on GaN and silicon carbide", "design": {"channel": "GaN", "host": "Zr", "guest": "Si", "share": 0.3, "nitrogen": 0}, "what": "one periodic stack of amorphous Zr₀.₇Si₀.₃O₂ and GaN(0001), with two interfaces", "formula": "Ga120Zr26H18N120O83Si11", "method": "Quenched from the melt with the learned potential PET-MAD, and partly relaxed in r²SCAN with the channel's inner planes held. The barriers use this stack's line-up, HSE06 edges for the channel, and dielectric-dependent PBE0 edges for the vibrating glass. The channel is two mirrored halves, whose backs are capped with hydrogen and face each other across a gap.", "check_against_measurements": {"summary": "Barriers for holes were compared with 18 photoemission values from three groups, mostly of simple oxides on GaN. A change of insulator within one group's values was 0.63 eV off, against 1.03 eV for predicting no change, but among the metal oxides alone it was hardly better than predicting no change. Barriers for electrons failed the same check (1.6 eV off, no better than no change), and oxynitrides, the interface's own dipole and the other properties are unchecked.", "properties": {"barrier for holes": {"bar": "missed, with an error in a change of 0.63 eV, where 0.5 was allowed and predicting no change gives 1.03", "least_change_taken_as_resolved": "0.65 eV"}}, "failed": {"barrier for electrons": "an error in a change of 1.63 eV, against a bar of 0.50 and 1.60 for predicting no change"}}, "known_limit": "Against 12 measured cases on GaN and SiC, ten of this method's conduction edges were within about 0.8 eV, as often high as low. MgO's was about 3 eV too low, and that of an oxide of Al and Ti 1.5 eV too high. So a change in the barrier for electrons between insulators was no better than predicting none.", "caveats": ["By our own rule, a cell is partly crystallised if its cations' strongest Bragg peak is over half a perfect crystal's. Glassy ones have 0.15 to 0.4 of it, and some lie between.", "The hybrid's gaps of these glasses can miss those of real films by about 2 eV either way. Silica's is 9.9 eV against a measured 8.9 (Afanas'ev and Stesmans, 2000), and MgO's barriers on GaN are 2.3 eV for holes and 0.1 for electrons, against a measured 1.2 and 2.8 (Supardan and colleagues, 2019)."], "against_photoemission": "This very pair wasn't compared. In the check's ZrO₂ on GaN, the insulator's conduction edge over the channel's valence edge is 0.32 eV below one group's measured value, and the barrier for holes is 0.75 eV above one group's measured value. This design may miss by another amount.", "quench_ps": 13.8, "partly_crystallised": false, "strongest_bragg_peak_of_the_cations": 0.266, "barriers_ev": {"electrons": 2.128, "holes": 0.943}, "r2scan_gap_at_one_k_point_ev": 2.365, "largest_force_left_ev_angstrom": 0.115, "structure_from_learned_potential": {"lattice_angstrom": [[9.567, 5.524, 0.0], [-9.567, 5.524, 0.0], [0.0, 0.0, 45.886]], "sites_fractional": [["Ga", 0.0003, 0.5003, 0.6099], ["Ga", 0.1674, 0.8422, 0.611], ["Ga", 0.9984, 0.9958, 0.613], ["Ga", 0.1674, 0.3328, 0.6091], ["Ga", 0.3332, 0.6678, 0.6098], ["Ga", 0.3343, 0.169, 0.6143], ["Ga", 0.5022, 0.5052, 0.6097], ["Ga", 0.6667, 0.8389, 0.6115], ["Ga", 0.4983, 0.0021, 0.6112], ["Ga", 0.6691, 0.3397, 0.6124], ["Ga", 0.8395, 0.6707, 0.6075], ["Ga", 0.8373, 0.1703, 0.6141], ["N", 0.1658, 0.6712, 0.5982], ["N", 0.3372, 0.0069, 0.5973], ["N", 0.1661, 0.1627, 0.5985], ["N", 0.3331, 0.5021, 0.5961], ["N", 0.501, 0.8368, 0.5967], ["N", 0.5006, 0.3349, 0.5981], ["N", 0.6709, 0.6738, 0.5979], ["N", 0.8344, 0.0039, 0.5984], ["N", 0.669, 0.1698, 0.6], ["N", 0.8342, 0.4997, 0.5956], ["N", 0.0019, 0.838, 0.5953], ["N", 0.9997, 0.3337, 0.5972], ["Ga", 0.1663, 0.6676, 0.555], ["Ga", 0.3341, 0.0016, 0.555], ["Ga", 0.1668, 0.1648, 0.5555], ["Ga", 0.3332, 0.5003, 0.5541], ["Ga", 0.5005, 0.8342, 0.5545], ["Ga", 0.4998, 0.3325, 0.5554], ["Ga", 0.6671, 0.6681, 0.5547], ["Ga", 0.834, 0.0009, 0.5556], ["Ga", 0.6676, 0.1673, 0.556], ["Ga", 0.8331, 0.4991, 0.554], ["Ga", 0.0008, 0.8348, 0.5539], ["Ga", 0.9992, 0.3327, 0.5547], ["N", 0.0, 0.5, 0.5409], ["N", 0.1667, 0.8333, 0.5409], ["N", 0.0, 0.0, 0.5409], ["N", 0.1667, 0.3333, 0.5409], ["N", 0.3333, 0.6667, 0.5409], ["N", 0.3333, 0.1667, 0.5409], ["N", 0.5, 0.5, 0.5409], ["N", 0.6667, 0.8333, 0.5409], ["N", 0.5, 0.0, 0.5409], ["N", 0.6667, 0.3333, 0.5409], ["N", 0.8333, 0.6667, 0.5409], ["N", 0.8333, 0.1667, 0.5409], ["Ga", 0.0, 0.5, 0.4983], ["Ga", 0.1667, 0.8333, 0.4983], ["Ga", 0.0, 0.0, 0.4983], ["Ga", 0.1667, 0.3333, 0.4983], ["Ga", 0.3333, 0.6667, 0.4983], ["Ga", 0.3333, 0.1667, 0.4983], ["Ga", 0.5, 0.5, 0.4983], ["Ga", 0.6667, 0.8333, 0.4983], ["Ga", 0.5, 0.0, 0.4983], ["Ga", 0.6667, 0.3333, 0.4983], ["Ga", 0.8333, 0.6667, 0.4983], ["Ga", 0.8333, 0.1667, 0.4983], ["N", 0.1667, 0.6667, 0.4843], ["N", 0.3333, 1.0, 0.4843], ["N", 0.1667, 0.1667, 0.4843], ["N", 0.3333, 0.5, 0.4843], ["N", 0.5, 0.8333, 0.4843], ["N", 0.5, 0.3333, 0.4843], ["N", 0.6667, 0.6667, 0.4843], ["N", 0.8333, 1.0, 0.4843], ["N", 0.6667, 0.1667, 0.4843], ["N", 0.8333, 0.5, 0.4843], ["N", 0.0, 0.8333, 0.4843], ["N", 1.0, 0.3333, 0.4843], ["Ga", 0.1667, 0.6667, 0.4417], ["Ga", 0.3333, 1.0, 0.4417], ["Ga", 0.1667, 0.1667, 0.4417], ["Ga", 0.3333, 0.5, 0.4417], ["Ga", 0.5, 0.8333, 0.4417], ["Ga", 0.5, 0.3333, 0.4417], ["Ga", 0.6667, 0.6667, 0.4417], ["Ga", 0.8333, 1.0, 0.4417], ["Ga", 0.6667, 0.1667, 0.4417], ["Ga", 0.8333, 0.5, 0.4417], ["Ga", 0.0, 0.8333, 0.4417], ["Ga", 1.0, 0.3333, 0.4417], ["N", 0.0, 0.5, 0.4277], ["N", 0.1667, 0.8333, 0.4277], ["N", 0.0, 0.0, 0.4277], ["N", 0.1667, 0.3333, 0.4277], ["N", 0.3333, 0.6667, 0.4277], ["N", 0.3333, 0.1667, 0.4277], ["N", 0.5, 0.5, 0.4277], ["N", 0.6667, 0.8333, 0.4277], ["N", 0.5, 0.0, 0.4277], ["N", 0.6667, 0.3333, 0.4277], ["N", 0.8333, 0.6667, 0.4277], ["N", 0.8333, 0.1667, 0.4277], ["Ga", 0.0, 0.5, 0.3851], ["Ga", 0.1667, 0.8333, 0.3851], ["Ga", 0.0, 0.0, 0.3851], ["Ga", 0.1667, 0.3333, 0.3851], ["Ga", 0.3333, 0.6667, 0.3851], ["Ga", 0.3333, 0.1667, 0.3851], ["Ga", 0.5, 0.5, 0.3851], ["Ga", 0.6667, 0.8333, 0.3851], ["Ga", 0.5, 0.0, 0.3851], ["Ga", 0.6667, 0.3333, 0.3851], ["Ga", 0.8333, 0.6667, 0.3851], ["Ga", 0.8333, 0.1667, 0.3851], ["N", 0.1667, 0.6667, 0.3711], ["N", 0.3333, 1.0, 0.3711], ["N", 0.1667, 0.1667, 0.3711], ["N", 0.3333, 0.5, 0.3711], ["N", 0.5, 0.8333, 0.3711], ["N", 0.5, 0.3333, 0.3711], ["N", 0.6667, 0.6667, 0.3711], ["N", 0.8333, 1.0, 0.3711], ["N", 0.6667, 0.1667, 0.3711], ["N", 0.8333, 0.5, 0.3711], ["N", 0.0, 0.8333, 0.3711], ["N", 1.0, 0.3333, 0.3711], ["H", 0.3333, 1.0, 0.3489], ["H", 0.1667, 0.1667, 0.3489], ["H", 0.3333, 0.5, 0.3489], ["H", 0.5, 0.8333, 0.3489], ["H", 0.6667, 0.6667, 0.3489], ["H", 0.6667, 0.1667, 0.3489], ["H", 0.8333, 0.5, 0.3489], ["H", 0.0, 0.8333, 0.3489], ["H", 1.0, 0.3333, 0.3489], ["Ga", 0.9965, 0.4998, 0.9988], ["Ga", 0.1625, 0.8323, 0.9982], ["Ga", 0.0021, 0.9984, 0.0027], ["Ga", 0.1669, 0.3314, 0.002], ["Ga", 0.3323, 0.6657, 0.9982], ["Ga", 0.3369, 0.1649, 0.0009], ["Ga", 0.5042, 0.4988, 0.0003], ["Ga", 0.6689, 0.8368, 0.9998], ["Ga", 0.4959, 0.9912, 0.9967], ["Ga", 0.669, 0.3214, 0.0016], ["Ga", 0.834, 0.6673, 0.0042], ["Ga", 0.8331, 0.1657, 0.9988], ["N", 0.165, 0.6648, 0.0123], ["N", 0.3316, 0.9943, 0.0129], ["N", 0.1695, 0.1663, 0.0153], ["N", 0.3368, 0.5011, 0.0133], ["N", 0.4984, 0.8276, 0.0132], ["N", 0.5056, 0.3324, 0.0138], ["N", 0.6656, 0.6689, 0.0145], ["N", 0.8346, 0.9986, 0.0146], ["N", 0.6612, 0.151, 0.0149], ["N", 0.8315, 0.4971, 0.0145], ["N", 0.0014, 0.8312, 0.0158], ["N", 0.999, 0.3349, 0.0131], ["Ga", 0.1666, 0.6666, 0.0556], ["Ga", 0.3335, 0.9986, 0.0557], ["Ga", 0.1674, 0.1667, 0.0572], ["Ga", 0.3343, 0.5013, 0.0562], ["Ga", 0.4998, 0.833, 0.0558], ["Ga", 0.5009, 0.3333, 0.0566], ["Ga", 0.6659, 0.6677, 0.0569], ["Ga", 0.833, 0.9997, 0.0567], ["Ga", 0.6655, 0.1631, 0.0566], ["Ga", 0.8335, 0.4991, 0.057], ["Ga", 0.0014, 0.8336, 0.0575], ["Ga", 0.9992, 0.3334, 0.0561], ["N", 0.0, 0.5, 0.0705], ["N", 0.1667, 0.8333, 0.0705], ["N", 0.0, 0.0, 0.0705], ["N", 0.1667, 0.3333, 0.0705], ["N", 0.3333, 0.6667, 0.0705], ["N", 0.3333, 0.1667, 0.0705], ["N", 0.5, 0.5, 0.0705], ["N", 0.6667, 0.8333, 0.0705], ["N", 0.5, 0.0, 0.0705], ["N", 0.6667, 0.3333, 0.0705], ["N", 0.8333, 0.6667, 0.0705], ["N", 0.8333, 0.1667, 0.0705], ["Ga", 0.0, 0.5, 0.1132], ["Ga", 0.1667, 0.8333, 0.1132], ["Ga", 0.0, 0.0, 0.1132], ["Ga", 0.1667, 0.3333, 0.1132], ["Ga", 0.3333, 0.6667, 0.1132], ["Ga", 0.3333, 0.1667, 0.1132], ["Ga", 0.5, 0.5, 0.1132], ["Ga", 0.6667, 0.8333, 0.1132], ["Ga", 0.5, 0.0, 0.1132], ["Ga", 0.6667, 0.3333, 0.1132], ["Ga", 0.8333, 0.6667, 0.1132], ["Ga", 0.8333, 0.1667, 0.1132], ["N", 0.1667, 0.6667, 0.1272], ["N", 0.3333, 1.0, 0.1272], ["N", 0.1667, 0.1667, 0.1272], ["N", 0.3333, 0.5, 0.1272], ["N", 0.5, 0.8333, 0.1272], ["N", 0.5, 0.3333, 0.1272], ["N", 0.6667, 0.6667, 0.1272], ["N", 0.8333, 1.0, 0.1272], ["N", 0.6667, 0.1667, 0.1272], ["N", 0.8333, 0.5, 0.1272], ["N", 0.0, 0.8333, 0.1272], ["N", 1.0, 0.3333, 0.1272], ["Ga", 0.1667, 0.6667, 0.1698], ["Ga", 0.3333, 1.0, 0.1698], ["Ga", 0.1667, 0.1667, 0.1698], ["Ga", 0.3333, 0.5, 0.1698], ["Ga", 0.5, 0.8333, 0.1698], ["Ga", 0.5, 0.3333, 0.1698], ["Ga", 0.6667, 0.6667, 0.1698], ["Ga", 0.8333, 1.0, 0.1698], ["Ga", 0.6667, 0.1667, 0.1698], ["Ga", 0.8333, 0.5, 0.1698], ["Ga", 0.0, 0.8333, 0.1698], ["Ga", 1.0, 0.3333, 0.1698], ["N", 0.0, 0.5, 0.1838], ["N", 0.1667, 0.8333, 0.1838], ["N", 0.0, 0.0, 0.1838], ["N", 0.1667, 0.3333, 0.1838], ["N", 0.3333, 0.6667, 0.1838], ["N", 0.3333, 0.1667, 0.1838], ["N", 0.5, 0.5, 0.1838], ["N", 0.6667, 0.8333, 0.1838], ["N", 0.5, 0.0, 0.1838], ["N", 0.6667, 0.3333, 0.1838], ["N", 0.8333, 0.6667, 0.1838], ["N", 0.8333, 0.1667, 0.1838], ["Ga", 0.0, 0.5, 0.2264], ["Ga", 0.1667, 0.8333, 0.2264], ["Ga", 0.0, 0.0, 0.2264], ["Ga", 0.1667, 0.3333, 0.2264], ["Ga", 0.3333, 0.6667, 0.2264], ["Ga", 0.3333, 0.1667, 0.2264], ["Ga", 0.5, 0.5, 0.2264], ["Ga", 0.6667, 0.8333, 0.2264], ["Ga", 0.5, 0.0, 0.2264], ["Ga", 0.6667, 0.3333, 0.2264], ["Ga", 0.8333, 0.6667, 0.2264], ["Ga", 0.8333, 0.1667, 0.2264], ["N", 0.1667, 0.6667, 0.2404], ["N", 0.3333, 1.0, 0.2404], ["N", 0.1667, 0.1667, 0.2404], ["N", 0.3333, 0.5, 0.2404], ["N", 0.5, 0.8333, 0.2404], ["N", 0.5, 0.3333, 0.2404], ["N", 0.6667, 0.6667, 0.2404], ["N", 0.8333, 1.0, 0.2404], ["N", 0.6667, 0.1667, 0.2404], ["N", 0.8333, 0.5, 0.2404], ["N", 0.0, 0.8333, 0.2404], ["N", 1.0, 0.3333, 0.2404], ["H", 0.3333, 1.0, 0.2626], ["H", 0.1667, 0.1667, 0.2626], ["H", 0.3333, 0.5, 0.2626], ["H", 0.5, 0.8333, 0.2626], ["H", 0.6667, 0.6667, 0.2626], ["H", 0.6667, 0.1667, 0.2626], ["H", 0.8333, 0.5, 0.2626], ["H", 0.0, 0.8333, 0.2626], ["H", 1.0, 0.3333, 0.2626], ["O", 0.2625, 0.7939, 0.7916], ["Zr", 0.3234, 0.0177, 0.6823], ["Zr", 0.5138, 0.2602, 0.8615], ["Zr", 0.4999, 0.833, 0.9276], ["Zr", 0.3622, 0.3825, 0.6736], ["O", 0.8638, 0.1724, 0.6548], ["O", 0.1133, 0.8997, 0.8563], ["O", 0.4391, 0.6024, 0.8478], ["O", 0.3844, 0.9444, 0.8467], ["O", 0.7476, 0.5959, 0.7435], ["O", 0.9453, 0.9433, 0.6517], ["Zr", 0.2512, 0.6554, 0.7059], ["O", 0.0336, 0.9892, 0.9637], ["O", 0.6296, 0.7104, 0.809], ["Zr", 0.3231, 0.2254, 0.7927], ["Si", 0.8213, 0.3988, 0.9425], ["Zr", 0.4287, 0.9945, 0.8052], ["O", 0.8186, 0.4311, 0.7766], ["O", 0.4985, 0.5191, 0.6489], ["Zr", 0.6125, 0.6541, 0.8776], ["O", 0.9764, 0.7029, 0.8111], ["O", 0.4727, 0.6302, 0.9144], ["O", 0.6824, 0.8736, 0.9581], ["O", 0.2659, 0.3105, 0.9102], ["O", 0.8488, 0.2077, 0.8009], ["Si", 0.8523, 0.5133, 0.6617], ["O", 0.9783, 0.4783, 0.6516], ["O", 0.5623, 0.4529, 0.8704], ["O", 0.5261, 0.2871, 0.7591], ["O", 0.4541, 0.8112, 0.6974], ["O", 0.8885, 0.9705, 0.9194], ["Zr", 0.3816, 0.7771, 0.86], ["O", 0.2679, 0.0197, 0.7852], ["Zr", 0.7554, 0.8033, 0.7417], ["O", 0.7344, 0.2863, 0.9671], ["O", 0.0937, 0.5198, 0.7838], ["O", 0.1538, 0.0098, 0.7018], ["O", 0.1365, 0.9924, 0.9103], ["O", 0.8936, 0.6639, 0.6456], ["O", 0.7194, 0.458, 0.9326], ["Zr", 0.9544, 0.8338, 0.9309], ["O", 0.329, 0.8034, 0.905], ["Zr", 0.8343, 0.9979, 0.6799], ["Si", 0.7553, 0.183, 0.8948], ["Si", 0.2492, 0.6475, 0.7799], ["O", 0.5448, 0.8935, 0.8169], ["O", 0.8892, 0.4724, 0.8502], ["O", 0.8868, 0.1459, 0.9617], ["O", 0.163, 0.6421, 0.8606], ["Zr", 0.1521, 0.6874, 0.929], ["O", 0.0656, 0.1068, 0.8675], ["O", 0.3233, 0.1498, 0.8729], ["O", 0.8748, 0.579, 0.694], ["Zr", 0.0289, 0.4389, 0.873], ["O", 0.0431, 0.6987, 0.7466], ["O", 0.9752, 0.5104, 0.9569], ["O", 0.4587, 0.1034, 0.7149], ["Zr", 0.0876, 0.1087, 0.7358], ["O", 0.7052, 0.3854, 0.6515], ["O", 0.1455, 0.503, 0.9117], ["O", 0.7047, 0.0522, 0.9183], ["O", 0.8747, 0.2051, 0.8718], ["Zr", 0.0415, 0.3444, 0.6797], ["O", 0.5604, 0.0693, 0.7672], ["Si", 0.6858, 0.5774, 0.9436], ["Zr", 0.0849, 0.8263, 0.7794], ["O", 0.0278, 0.4701, 0.711], ["O", 0.8551, 0.8351, 0.7014], ["O", 0.982, 0.9198, 0.7583], ["O", 0.7302, 0.6879, 0.9171], ["O", 0.3557, 0.6204, 0.7982], ["O", 0.5365, 0.5168, 0.9599], ["O", 0.6408, 0.8691, 0.6528], ["Zr", 0.8878, 0.5108, 0.7373], ["O", 0.1711, 0.3317, 0.6487], ["O", 0.2928, 0.6674, 0.7463], ["O", 0.8041, 0.7178, 0.8622], ["O", 0.1456, 0.1777, 0.8101], ["O", 0.1946, 0.3287, 0.9627], ["O", 0.8229, 0.6822, 0.9641], ["Zr", 0.1949, 0.1597, 0.9402], ["O", 0.4766, 0.201, 0.8191], ["O", 0.251, 0.4729, 0.6935], ["O", 0.0681, 0.3714, 0.837], ["O", 0.6225, 0.1845, 0.8817], ["Si", 0.4662, 0.5871, 0.8131], ["O", 0.1671, 0.908, 0.6477], ["Zr", 0.0094, 0.816, 0.6802], ["O", 0.354, 0.1928, 0.6555], ["Si", 0.159, 0.0376, 0.8753], ["O", 0.8512, 0.3344, 0.9129], ["O", 0.317, 0.6592, 0.9568], ["O", 0.1891, 0.7949, 0.6927], ["Si", 0.8033, 0.0158, 0.9405], ["O", 0.468, 0.9724, 0.6524], ["Zr", 0.9687, 0.7, 0.855], ["Zr", 0.2973, 0.4775, 0.9305], ["O", 0.7309, 0.9267, 0.7755], ["O", 0.0027, 0.6976, 0.9055], ["O", 0.7578, 0.9823, 0.7214], ["Si", 0.4818, 0.8353, 0.6633], ["O", 0.0185, 0.1645, 0.6972], ["O", 0.2677, 0.2471, 0.7518], ["O", 0.5614, 0.8305, 0.8819], ["O", 0.1241, 0.8052, 0.9582], ["Si", 0.5632, 0.1806, 0.7424], ["Zr", 0.9258, 0.4141, 0.8079], ["Zr", 0.9806, 0.153, 0.8349], ["O", 0.9833, 0.1947, 0.7524], ["Si", 0.6799, 0.8779, 0.8092], ["O", 0.4741, 0.4077, 0.7082], ["Zr", 0.7869, 0.1248, 0.7583], ["Zr", 0.5378, 0.4765, 0.7472], ["O", 0.3527, 0.6949, 0.6492], ["O", 0.4778, 0.9484, 0.9581], ["O", 0.813, 0.9631, 0.8296], ["O", 0.73, 0.2531, 0.7321], ["O", 0.3494, 0.1746, 0.9613], ["O", 0.4528, 0.4493, 0.7967], ["O", 0.5583, 0.6666, 0.7444]]}, "structure_after_r2scan": {"lattice_angstrom": [[9.567, 5.524, 0.0], [-9.567, 5.524, 0.0], [0.0, 0.0, 45.886]], "sites_fractional": [["Ga", 0.9992, 0.5004, 0.61], ["Ga", 0.1664, 0.8422, 0.6112], ["Ga", 0.9972, 0.9952, 0.6132], ["Ga", 0.1666, 0.3329, 0.6093], ["Ga", 0.3323, 0.6677, 0.61], ["Ga", 0.3333, 0.169, 0.6144], ["Ga", 0.5011, 0.5048, 0.6102], ["Ga", 0.6656, 0.839, 0.6117], ["Ga", 0.4976, 0.0022, 0.6112], ["Ga", 0.668, 0.3395, 0.6124], ["Ga", 0.8384, 0.6706, 0.6076], ["Ga", 0.8366, 0.1703, 0.6141], ["N", 0.165, 0.6711, 0.5983], ["N", 0.3363, 0.007, 0.5974], ["N", 0.1652, 0.1627, 0.5986], ["N", 0.3327, 0.5023, 0.5962], ["N", 0.5002, 0.8369, 0.5967], ["N", 0.4999, 0.3349, 0.5982], ["N", 0.6698, 0.6737, 0.598], ["N", 0.8334, 0.0037, 0.5984], ["N", 0.6684, 0.1699, 0.5999], ["N", 0.8335, 0.4998, 0.5957], ["N", 0.001, 0.8375, 0.5954], ["N", 0.9991, 0.3341, 0.5972], ["Ga", 0.1662, 0.6676, 0.5552], ["Ga", 0.334, 0.0017, 0.5551], ["Ga", 0.1666, 0.1649, 0.5556], ["Ga", 0.3332, 0.5003, 0.5543], ["Ga", 0.5004, 0.8342, 0.5546], ["Ga", 0.4996, 0.3325, 0.5555], ["Ga", 0.6669, 0.6681, 0.5548], ["Ga", 0.8339, 0.0009, 0.5557], ["Ga", 0.6675, 0.1673, 0.556], ["Ga", 0.8331, 0.4992, 0.554], ["Ga", 0.0008, 0.8349, 0.554], ["Ga", 0.9993, 0.3328, 0.5548], ["N", 0.0, 0.5, 0.5409], ["N", 0.1667, 0.8333, 0.5409], ["N", 0.0, 0.0, 0.5409], ["N", 0.1667, 0.3333, 0.5409], ["N", 0.3333, 0.6667, 0.5409], ["N", 0.3333, 0.1667, 0.5409], ["N", 0.5, 0.5, 0.5409], ["N", 0.6667, 0.8333, 0.5409], ["N", 0.5, 0.0, 0.5409], ["N", 0.6667, 0.3333, 0.5409], ["N", 0.8333, 0.6667, 0.5409], ["N", 0.8333, 0.1667, 0.5409], ["Ga", 0.0, 0.5, 0.4983], ["Ga", 0.1667, 0.8333, 0.4983], ["Ga", 0.0, 0.0, 0.4983], ["Ga", 0.1667, 0.3333, 0.4983], ["Ga", 0.3333, 0.6667, 0.4983], ["Ga", 0.3333, 0.1667, 0.4983], ["Ga", 0.5, 0.5, 0.4983], ["Ga", 0.6667, 0.8333, 0.4983], ["Ga", 0.5, 0.0, 0.4983], ["Ga", 0.6667, 0.3333, 0.4983], ["Ga", 0.8333, 0.6667, 0.4983], ["Ga", 0.8333, 0.1667, 0.4983], ["N", 0.1667, 0.6667, 0.4843], ["N", 0.3333, 1.0, 0.4843], ["N", 0.1667, 0.1667, 0.4843], ["N", 0.3333, 0.5, 0.4843], ["N", 0.5, 0.8333, 0.4843], ["N", 0.5, 0.3333, 0.4843], ["N", 0.6667, 0.6667, 0.4843], ["N", 0.8333, 1.0, 0.4843], ["N", 0.6667, 0.1667, 0.4843], ["N", 0.8333, 0.5, 0.4843], ["N", 0.0, 0.8333, 0.4843], ["N", 1.0, 0.3333, 0.4843], ["Ga", 0.1667, 0.6667, 0.4417], ["Ga", 0.3333, 1.0, 0.4417], ["Ga", 0.1667, 0.1667, 0.4417], ["Ga", 0.3333, 0.5, 0.4417], ["Ga", 0.5, 0.8333, 0.4417], ["Ga", 0.5, 0.3333, 0.4417], ["Ga", 0.6667, 0.6667, 0.4417], ["Ga", 0.8333, 1.0, 0.4417], ["Ga", 0.6667, 0.1667, 0.4417], ["Ga", 0.8333, 0.5, 0.4417], ["Ga", 0.0, 0.8333, 0.4417], ["Ga", 1.0, 0.3333, 0.4417], ["N", 0.0, 0.5, 0.4277], ["N", 0.1667, 0.8333, 0.4277], ["N", 0.0, 0.0, 0.4277], ["N", 0.1667, 0.3333, 0.4277], ["N", 0.3333, 0.6667, 0.4277], ["N", 0.3333, 0.1667, 0.4277], ["N", 0.5, 0.5, 0.4277], ["N", 0.6667, 0.8333, 0.4277], ["N", 0.5, 0.0, 0.4277], ["N", 0.6667, 0.3333, 0.4277], ["N", 0.8333, 0.6667, 0.4277], ["N", 0.8333, 0.1667, 0.4277], ["Ga", 0.0, 0.5, 0.3851], ["Ga", 0.1667, 0.8333, 0.3851], ["Ga", 0.0, 0.0, 0.3851], ["Ga", 0.1667, 0.3333, 0.3851], ["Ga", 0.3333, 0.6667, 0.3851], ["Ga", 0.3333, 0.1667, 0.3851], ["Ga", 0.5, 0.5, 0.3851], ["Ga", 0.6667, 0.8333, 0.3851], ["Ga", 0.5, 0.0, 0.3851], ["Ga", 0.6667, 0.3333, 0.3851], ["Ga", 0.8333, 0.6667, 0.3851], ["Ga", 0.8333, 0.1667, 0.3851], ["N", 0.1667, 0.6667, 0.3711], ["N", 0.3333, 1.0, 0.3711], ["N", 0.1667, 0.1667, 0.3711], ["N", 0.3333, 0.5, 0.3711], ["N", 0.5, 0.8333, 0.3711], ["N", 0.5, 0.3333, 0.3711], ["N", 0.6667, 0.6667, 0.3711], ["N", 0.8333, 1.0, 0.3711], ["N", 0.6667, 0.1667, 0.3711], ["N", 0.8333, 0.5, 0.3711], ["N", 0.0, 0.8333, 0.3711], ["N", 1.0, 0.3333, 0.3711], ["H", 0.3333, 1.0, 0.3489], ["H", 0.1667, 0.1667, 0.3489], ["H", 0.3333, 0.5, 0.3489], ["H", 0.5, 0.8333, 0.3489], ["H", 0.6667, 0.6667, 0.3489], ["H", 0.6667, 0.1667, 0.3489], ["H", 0.8333, 0.5, 0.3489], ["H", 0.0, 0.8333, 0.3489], ["H", 1.0, 0.3333, 0.3489], ["Ga", 0.9969, 0.5, 0.9988], ["Ga", 0.1631, 0.8322, 0.9982], ["Ga", 0.0031, 0.9988, 0.0022], ["Ga", 0.1673, 0.3308, 0.0017], ["Ga", 0.3324, 0.6655, 0.9981], ["Ga", 0.3381, 0.1651, 0.0009], ["Ga", 0.5051, 0.4994, 0.0004], ["Ga", 0.6694, 0.8373, 0.9997], ["Ga", 0.496, 0.9912, 0.9967], ["Ga", 0.6696, 0.3211, 0.0018], ["Ga", 0.8343, 0.668, 0.0042], ["Ga", 0.8337, 0.1657, 0.9987], ["N", 0.1653, 0.6648, 0.0124], ["N", 0.3322, 0.9943, 0.013], ["N", 0.1704, 0.1662, 0.0152], ["N", 0.3371, 0.5008, 0.0132], ["N", 0.4986, 0.8275, 0.0132], ["N", 0.5066, 0.3329, 0.0138], ["N", 0.6663, 0.6696, 0.0146], ["N", 0.8357, 0.9989, 0.0145], ["N", 0.6619, 0.1509, 0.0149], ["N", 0.8321, 0.4975, 0.0144], ["N", 0.0021, 0.8316, 0.0156], ["N", 0.9997, 0.3351, 0.013], ["Ga", 0.1666, 0.6667, 0.0556], ["Ga", 0.3335, 0.9985, 0.0557], ["Ga", 0.1673, 0.1666, 0.0571], ["Ga", 0.3343, 0.5012, 0.0561], ["Ga", 0.4998, 0.833, 0.0557], ["Ga", 0.501, 0.3334, 0.0566], ["Ga", 0.666, 0.6678, 0.0569], ["Ga", 0.8332, 0.9998, 0.0566], ["Ga", 0.6655, 0.1629, 0.0566], ["Ga", 0.8335, 0.4993, 0.0569], ["Ga", 0.0015, 0.8338, 0.0573], ["Ga", 0.9993, 0.3335, 0.056], ["N", 0.0, 0.5, 0.0705], ["N", 0.1667, 0.8333, 0.0705], ["N", 0.0, 0.0, 0.0705], ["N", 0.1667, 0.3333, 0.0705], ["N", 0.3333, 0.6667, 0.0705], ["N", 0.3333, 0.1667, 0.0705], ["N", 0.5, 0.5, 0.0705], ["N", 0.6667, 0.8333, 0.0705], ["N", 0.5, 0.0, 0.0705], ["N", 0.6667, 0.3333, 0.0705], ["N", 0.8333, 0.6667, 0.0705], ["N", 0.8333, 0.1667, 0.0705], ["Ga", 0.0, 0.5, 0.1132], ["Ga", 0.1667, 0.8333, 0.1132], ["Ga", 0.0, 0.0, 0.1132], ["Ga", 0.1667, 0.3333, 0.1132], ["Ga", 0.3333, 0.6667, 0.1132], ["Ga", 0.3333, 0.1667, 0.1132], ["Ga", 0.5, 0.5, 0.1132], ["Ga", 0.6667, 0.8333, 0.1132], ["Ga", 0.5, 0.0, 0.1132], ["Ga", 0.6667, 0.3333, 0.1132], ["Ga", 0.8333, 0.6667, 0.1132], ["Ga", 0.8333, 0.1667, 0.1132], ["N", 0.1667, 0.6667, 0.1272], ["N", 0.3333, 1.0, 0.1272], ["N", 0.1667, 0.1667, 0.1272], ["N", 0.3333, 0.5, 0.1272], ["N", 0.5, 0.8333, 0.1272], ["N", 0.5, 0.3333, 0.1272], ["N", 0.6667, 0.6667, 0.1272], ["N", 0.8333, 1.0, 0.1272], ["N", 0.6667, 0.1667, 0.1272], ["N", 0.8333, 0.5, 0.1272], ["N", 0.0, 0.8333, 0.1272], ["N", 1.0, 0.3333, 0.1272], ["Ga", 0.1667, 0.6667, 0.1698], ["Ga", 0.3333, 1.0, 0.1698], ["Ga", 0.1667, 0.1667, 0.1698], ["Ga", 0.3333, 0.5, 0.1698], ["Ga", 0.5, 0.8333, 0.1698], ["Ga", 0.5, 0.3333, 0.1698], ["Ga", 0.6667, 0.6667, 0.1698], ["Ga", 0.8333, 1.0, 0.1698], ["Ga", 0.6667, 0.1667, 0.1698], ["Ga", 0.8333, 0.5, 0.1698], ["Ga", 0.0, 0.8333, 0.1698], ["Ga", 1.0, 0.3333, 0.1698], ["N", 0.0, 0.5, 0.1838], ["N", 0.1667, 0.8333, 0.1838], ["N", 0.0, 0.0, 0.1838], ["N", 0.1667, 0.3333, 0.1838], ["N", 0.3333, 0.6667, 0.1838], ["N", 0.3333, 0.1667, 0.1838], ["N", 0.5, 0.5, 0.1838], ["N", 0.6667, 0.8333, 0.1838], ["N", 0.5, 0.0, 0.1838], ["N", 0.6667, 0.3333, 0.1838], ["N", 0.8333, 0.6667, 0.1838], ["N", 0.8333, 0.1667, 0.1838], ["Ga", 0.0, 0.5, 0.2264], ["Ga", 0.1667, 0.8333, 0.2264], ["Ga", 0.0, 0.0, 0.2264], ["Ga", 0.1667, 0.3333, 0.2264], ["Ga", 0.3333, 0.6667, 0.2264], ["Ga", 0.3333, 0.1667, 0.2264], ["Ga", 0.5, 0.5, 0.2264], ["Ga", 0.6667, 0.8333, 0.2264], ["Ga", 0.5, 0.0, 0.2264], ["Ga", 0.6667, 0.3333, 0.2264], ["Ga", 0.8333, 0.6667, 0.2264], ["Ga", 0.8333, 0.1667, 0.2264], ["N", 0.1667, 0.6667, 0.2404], ["N", 0.3333, 1.0, 0.2404], ["N", 0.1667, 0.1667, 0.2404], ["N", 0.3333, 0.5, 0.2404], ["N", 0.5, 0.8333, 0.2404], ["N", 0.5, 0.3333, 0.2404], ["N", 0.6667, 0.6667, 0.2404], ["N", 0.8333, 1.0, 0.2404], ["N", 0.6667, 0.1667, 0.2404], ["N", 0.8333, 0.5, 0.2404], ["N", 0.0, 0.8333, 0.2404], ["N", 1.0, 0.3333, 0.2404], ["H", 0.3333, 1.0, 0.2626], ["H", 0.1667, 0.1667, 0.2626], ["H", 0.3333, 0.5, 0.2626], ["H", 0.5, 0.8333, 0.2626], ["H", 0.6667, 0.6667, 0.2626], ["H", 0.6667, 0.1667, 0.2626], ["H", 0.8333, 0.5, 0.2626], ["H", 0.0, 0.8333, 0.2626], ["H", 1.0, 0.3333, 0.2626], ["O", 0.2587, 0.7929, 0.7911], ["Zr", 0.3202, 0.0169, 0.6823], ["Zr", 0.5106, 0.2594, 0.8614], ["Zr", 0.4998, 0.8342, 0.9275], ["Zr", 0.3589, 0.3807, 0.674], ["O", 0.8625, 0.173, 0.6546], ["O", 0.1035, 0.9015, 0.855], ["O", 0.4384, 0.6015, 0.8475], ["O", 0.3776, 0.941, 0.8466], ["O", 0.7473, 0.5988, 0.7438], ["O", 0.942, 0.9413, 0.6516], ["Zr", 0.25, 0.6562, 0.7058], ["O", 0.037, 0.9902, 0.9632], ["O", 0.6262, 0.7116, 0.8079], ["Zr", 0.3197, 0.225, 0.7925], ["Si", 0.8212, 0.3979, 0.9427], ["Zr", 0.4249, 0.9937, 0.8052], ["O", 0.8147, 0.4312, 0.7765], ["O", 0.4961, 0.5164, 0.6493], ["Zr", 0.6105, 0.6534, 0.8777], ["O", 0.9753, 0.6914, 0.8114], ["O", 0.4725, 0.631, 0.9143], ["O", 0.682, 0.8732, 0.9581], ["O", 0.275, 0.3131, 0.9106], ["O", 0.8472, 0.2136, 0.8008], ["Si", 0.8495, 0.5129, 0.6619], ["O", 0.9758, 0.4784, 0.6516], ["O", 0.5593, 0.4517, 0.8707], ["O", 0.5207, 0.2871, 0.7589], ["O", 0.4523, 0.8142, 0.6975], ["O", 0.8868, 0.9684, 0.9192], ["Zr", 0.3789, 0.7757, 0.8599], ["O", 0.2622, 0.018, 0.7864], ["Zr", 0.7541, 0.8062, 0.7418], ["O", 0.7346, 0.2857, 0.9673], ["O", 0.091, 0.519, 0.7828], ["O", 0.1507, 0.0094, 0.7017], ["O", 0.135, 0.9939, 0.9094], ["O", 0.8898, 0.663, 0.6457], ["O", 0.7209, 0.4589, 0.933], ["Zr", 0.955, 0.8348, 0.9305], ["O", 0.328, 0.8005, 0.905], ["Zr", 0.8332, 0.999, 0.6798], ["Si", 0.7523, 0.1822, 0.8947], ["Si", 0.2465, 0.6473, 0.7794], ["O", 0.5419, 0.8939, 0.8171], ["O", 0.8861, 0.4719, 0.851], ["O", 0.8867, 0.1446, 0.9616], ["O", 0.1601, 0.6415, 0.8609], ["Zr", 0.151, 0.6852, 0.9289], ["O", 0.0617, 0.1123, 0.8678], ["O", 0.3176, 0.15, 0.8713], ["O", 0.8718, 0.5788, 0.694], ["Zr", 0.0259, 0.4371, 0.8734], ["O", 0.0409, 0.7008, 0.7471], ["O", 0.9755, 0.5094, 0.9568], ["O", 0.4549, 0.1031, 0.715], ["Zr", 0.0809, 0.1049, 0.7357], ["O", 0.7029, 0.3846, 0.6516], ["O", 0.1457, 0.5006, 0.9114], ["O", 0.7048, 0.0518, 0.9181], ["O", 0.87, 0.2051, 0.8713], ["Zr", 0.0394, 0.3455, 0.6797], ["O", 0.5564, 0.0706, 0.7673], ["Si", 0.6875, 0.5788, 0.9437], ["Zr", 0.0797, 0.8249, 0.7804], ["O", 0.0258, 0.4712, 0.711], ["O", 0.8562, 0.8386, 0.7018], ["O", 0.9759, 0.9179, 0.7592], ["O", 0.7304, 0.687, 0.9169], ["O", 0.3513, 0.6199, 0.7983], ["O", 0.5382, 0.5182, 0.96], ["O", 0.6389, 0.8694, 0.6528], ["Zr", 0.8875, 0.5128, 0.7374], ["O", 0.1705, 0.3334, 0.6488], ["O", 0.293, 0.6679, 0.746], ["O", 0.8012, 0.7155, 0.8619], ["O", 0.1442, 0.1804, 0.8105], ["O", 0.1955, 0.3264, 0.9625], ["O", 0.8244, 0.6842, 0.9641], ["Zr", 0.2009, 0.1603, 0.9399], ["O", 0.4752, 0.201, 0.8189], ["O", 0.2481, 0.4739, 0.6934], ["O", 0.0649, 0.3741, 0.8368], ["O", 0.618, 0.1822, 0.8819], ["Si", 0.4635, 0.5876, 0.8128], ["O", 0.1644, 0.9072, 0.6478], ["Zr", 0.0066, 0.8149, 0.6802], ["O", 0.351, 0.1918, 0.6556], ["Si", 0.1531, 0.0395, 0.8743], ["O", 0.849, 0.333, 0.913], ["O", 0.3161, 0.6582, 0.9568], ["O", 0.1859, 0.795, 0.6927], ["Si", 0.8028, 0.0148, 0.9404], ["O", 0.4663, 0.9732, 0.6523], ["Zr", 0.966, 0.6985, 0.8556], ["Zr", 0.2983, 0.4772, 0.9306], ["O", 0.7266, 0.9297, 0.7753], ["O", 0.0027, 0.6982, 0.9053], ["O", 0.7582, 0.9852, 0.7212], ["Si", 0.4803, 0.8368, 0.6634], ["O", 0.0166, 0.1658, 0.697], ["O", 0.2599, 0.2398, 0.752], ["O", 0.5602, 0.8312, 0.8816], ["O", 0.1264, 0.8039, 0.9582], ["Si", 0.5594, 0.1814, 0.7423], ["Zr", 0.9251, 0.4221, 0.8081], ["Zr", 0.9775, 0.1559, 0.8343], ["O", 0.9797, 0.1942, 0.7521], ["Si", 0.6768, 0.8793, 0.8089], ["O", 0.4703, 0.4107, 0.7089], ["Zr", 0.7845, 0.1284, 0.7586], ["Zr", 0.5387, 0.4806, 0.7477], ["O", 0.3516, 0.6958, 0.6494], ["O", 0.4794, 0.9495, 0.9581], ["O", 0.8114, 0.9639, 0.8289], ["O", 0.726, 0.2543, 0.7322], ["O", 0.3536, 0.1742, 0.9613], ["O", 0.4505, 0.4502, 0.7962], ["O", 0.5575, 0.6692, 0.7444]]}, "definitions": "The barrier for holes is the channel's valence edge less the insulator's, and that for electrons is the insulator's conduction edge less the channel's. By our own rule, the glass's valence edge passes over one filled level for every 20 anions, which in oxides usually puts it 0.2 to 0.7 eV under the highest, and with nitrogen can put it further. Its conduction edge passes over up to as many empty levels that are spread over fewer than ten atoms.", "run_times": ["r²SCAN and HSE06 on the channel's crystal (4 atoms): 11 s on 16 vCPUs (Intel Xeon).", "melt, quench and vibrations of the glass with PET-MAD, 6 runs (102 atoms): 1,764 to 1,959 s each on 4 vCPUs (AMD EPYC).", "r²SCAN relaxation of the glass in the DFT code, 6 runs (102 atoms): 129 to 312 s each on 16 vCPUs (AMD EPYC, Intel Xeon).", "levels of the glass in the DFT code, once with HSE06 and twice with dielectric-dependent PBE0, 6 runs (102 atoms): 191 to 314 s each on 16 vCPUs (AMD EPYC, Intel Xeon).", "melt and quench of the insulator on the channel with PET-MAD, 10 runs (288 atoms): 679 to 1,667 s each on 16 vCPUs (AMD EPYC, Intel Xeon).", "r²SCAN relaxation of the stack in the DFT code, 10 runs (378 atoms): 365 to 804 s each on 16 vCPUs (AMD EPYC, Intel Xeon)."]}